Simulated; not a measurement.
{"formula": "AgCuGa2O4", "space_group": "P-6m2", "property": "point defect", "of": {"defect": "F on O's site", "site": ["O", "2g", 0, 0, 0.1763]}, "method": {"name": "r²SCAN supercell at one k-point, searched from several starting structures in PBEsol, corrected for its size, and set against HSE06's band edges", "program": "VASP 6.6.1, with our DFT code for the band edges and the permittivity, and pydefect 0.10.1 for the correction"}, "notes": ["Charges from +1 to −1 were calculated, in a supercell of 96 atoms whose images lie 10.3 Å apart. There, at one mean-value k-point, away from Γ, VASP relaxed eleven defect structures with PBEsol, and then, with r²SCAN, the best at each charge that the defect held. A relaxation stops, often at its first step in the second functional, once it is predicted to gain under 4 meV more in the first or 8 meV in the second, and that gain is counted. One that runs out of steps may have up to 50 meV left. The size correction (after Kumagai and Oba) uses a static permittivity of 7.6 to 11.6 by axis. Of two sites it is on the one that is lowest at a charge of +1, by 0.13 eV in PBEsol. Its other charges were started only there, and on another site its levels may differ.", "F₂ and O₂ are taken as no richer than at 1000 K and 1 bar, and all else is at 0 K.", "Only the nearest neighbours are listed, so longer bonds may be left out.", "The remaining notes are on the crystal's structure and ground state.", "r²SCAN binds monovalent Cu in oxides too weakly against divalent Cu and the metal, by about 0.1 eV for each Cu atom in our test against measurement. So it makes Cu₂O unstable against CuO and Cu, though the real one is stable.", "r²SCAN puts Cu's and Ag's filled d levels too high, so such a compound's gap is typically 0.8 to 1.5 eV too narrow, and can close."], "caution": "Some of these results are doubtful; see the notes after them.", "structure": {"cell": {"a": 2.976, "c": 11.924}, "sites": [["Ag", "1a", 0, 0, 0], ["Cu", "1d", "1/3", "2/3", 0.5], ["Ga", "2i", "2/3", "1/3", 0.2605], ["O", "2g", 0, 0, 0.1763], ["O", "2h", "1/3", "2/3", 0.3449]], "relaxed_in": "r²SCAN", "starting_structure": "a calculated one from the Open Quantum Materials Database"}, "values": {"host_band_gap_eV": 1.64, "stable_charges": [1, 0], "transition_levels": [{"charges": "+1/0", "above_valence_band_eV": 1.58, "below_conduction_band_eV": 0.06, "kind": "shallow donor"}], "formation_energy_with_fermi_level_at_valence_band_top_eV": {"+1": 0.25, "0": 1.83}, "formation_energy_with_fermi_level_in_mid_gap_eV": 1.07, "growth_for_these_energies": {"favours_the_defect": "most", "chemical_potentials_from_elements_at_0_K_eV": {"F": -2.85, "O": -1.44}, "in_equilibrium_with": ["the phases into which the crystal would decompose, in its place", "solid CuO from the Materials Project", "solid Ga₂O₃ from the Materials Project", "solid GaF₃ from the Materials Project", "solid CuGaO₂ from the Materials Project"]}}, "ground_state": {"method": "r²SCAN", "program": "our DFT code", "energy_above_hull_meV_per_atom": 31, "magnetic_order": "none"}, "notes_on_the_results": {"notes": ["Aligned by the mean electrostatic potential, HSE06's valence-band top lies 0.78 eV below r²SCAN's, and its conduction-band bottom 0.23 eV above r²SCAN's, whose gap is 0.64 eV with the supercell's settings. Unless it is said below, a deep level stays put while those edges move, so its depth changes by that edge's shift.", "The level (+1/0) is shallow: no deeper state of its electron was found by a search that began in PBEsol, and a hydrogen-like model with a calculated band mass of 0.47 free-electron masses binds it by roughly 0.063 eV.", "At a charge of +1, it has 3 Ga at 2.14 Å and 1 Ag at 2.16 Å, where O had 3 Ga at 1.99 Å and 1 Ag at 2.10 Å.", "These energies put the crystal 31 meV per atom above its competing phases of other formulas, so it is taken as level with them, which narrows the chemical potentials' range or fixes them.", "At a charge of −1 the extra electrons spread widely from each of the search's usual starting structures that settled in PBEsol, whose conduction band lies too low. So four distorted starting structures were relaxed again at a k-point where that band lies 0.69 eV higher. None gave a settled structure with those electrons localised in the gap. A DX centre isn't ruled out."], "on_the_method": {"known_error": "Twenty donors' levels were 0.15 eV from measured ones on average, but the seven deeper than 0.1 eV were 0.4 off and the worst 1.4; formation energies were 0.5 eV off for Schottky and Frenkel pairs, nearly all in halides, and a like calculation of neutral oxygen vacancies was 0.8 eV off."}}, "run_times": {"this_property": ["Our DFT code, r²SCAN single point (8 atoms, 128 k-points): 8 s on 4 vCPUs (AMD EPYC).", "Our DFT code, HSE06 single point with band energies (8 atoms, 243 k-points, bands at 4 k-points): 70 s on 16 vCPUs (AMD EPYC).", "Our DFT code, r²SCAN single point with band energies (8 atoms, 300 k-points, bands at 4 k-points): 6 s on 4 vCPUs (AMD EPYC).", "Our DFT code, r²SCAN DFPT Γ-point phonons, permittivity and Born charges with their ground state (8 atoms, 363 k-points, further k-points of its own for the field's response): 34 s on 16 vCPUs (AMD EPYC).", "pydefect, finite-size charge corrections, 10 runs: 3 to 4 s each on 4 vCPUs (AMD EPYC), summing to 33 s.", "Its runs, timed or not, include those on the perfect crystal, and any on an element, but not those behind its hull of competing phases."]}}